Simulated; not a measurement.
{"formula": "Ag3TaSe3S", "space_group": "R3m", "property": "band gap under pressure", "method": {"name": "r²SCAN+rVV10, from cells of slightly less and more volume with the shape and atoms relaxed, at 0 K", "program": "dft", "known_error": "In our tests of r²SCAN on nine mostly stiff crystals without moments, the gap's dE/d ln V was on average 1.0 eV from the measured one and its dE/dP 7 meV per GPa, though a soft crystal's error per GPa can be many times that."}, "notes": ["The slopes leave out spin–orbit coupling, which can change them.", "The remaining notes are on the crystal's structure and ground state.", "r²SCAN+rVV10 puts Cu's and Ag's filled d levels too high, so such a compound's gap is typically 0.6 to 1.1 eV too narrow, and can close."], "caution": "Some of these results are doubtful; see the notes after them.", "values": {"gap_slope_with_pressure_meV_per_GPa": 33.4, "gap_slope_with_log_volume_eV": -0.81, "least_direct_gap_slope_with_log_volume_eV": 0.77, "hydrostatic_bulk_modulus_GPa": 24.2}, "structure": {"cell": {"a": 8.52, "c": 10.894}, "sites": [["Ag", "9b", 0.1667, 0.8333, 0], ["Ta", "3a", 0, 0, 0.1669], ["Se", "9b", 0.1588, 0.8412, 0.2408], ["S", "3a", 0, 0, 0.9541]], "relaxed_in": "r²SCAN+rVV10", "starting_structure": "a guess, made by putting other elements into another crystal's structure, and relaxing or resizing it with learned potentials"}, "ground_state": {"method": "r²SCAN+rVV10", "program": "dft", "energy_above_hull_meV_per_atom": 37, "band_gap_eV": 1.84, "band_gap_with_spin_orbit_eV": 1.82, "magnetic_order": "none"}, "notes_on_the_results": {"notes": ["With 2% less and more volume (steps of 0.02 in ln V), and the shape and atoms relaxed, the pressure changes by +0.51 and −0.46 GPa, which is a bulk modulus of 24.2 GPa. Each 1% of volume changes a by 0.38% and c by 0.24%.", "The r²SCAN+rVV10 gap changes by +16 meV when squeezed and by −17 meV when stretched, so dE/d ln V is −0.81 eV and dE/dP is 33.4 meV per GPa.", "The least direct gap changes by −19 meV when squeezed and by +12 meV when stretched, so its dE/d ln V is 0.77 eV and its dE/dP is −32.0 meV per GPa. The two sides differ, so that slope is rough.", "A slope of under 1 eV in the volume is within the method's error, so even its sign is unsure."]}, "run_times": {"this_property": ["r²SCAN+rVV10 relaxation in a fixed cell, 5 runs (8 atoms, 196 k-points): from 9 s (1 step) to 17 s (5 steps) on 16 vCPUs (AMD EPYC), summing to 68 s.", "r²SCAN+rVV10 single point with band energies, 3 runs (8 atoms, 54 k-points, bands at 27 k-points): 14 to 15 s each on 4 vCPUs (AMD EPYC), summing to 44 s.", "Together these used 21 vCPU-minutes."]}}